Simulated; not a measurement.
{"material": "amorphous Sc₀.₈Si₀.₂O₁.₁₆N₀.₂₉ on GaN", "family": "amorphous insulators on GaN and silicon carbide", "design": {"channel": "GaN", "host": "Sc", "guest": "Si", "share": 0.2, "nitrogen": 0.2}, "what": "one cell of amorphous Sc₀.₈Si₀.₂O₁.₁₆N₀.₂₉", "formula": "Sc36N14O51Si9", "method": "Quenched from the melt with the learned potential PET-MAD, which also gave the vibrations, and relaxed with its cell in r²SCAN (our DFT code). The gap with vibrations is from one snapshot, so its difference from the gap at rest is noisy. A gap is at Γ. It passes over one filled level for every 20 anions, and up to as many empty ones that are spread over fewer than ten atoms. The number of empty levels that are passed over is 0 in r²SCAN, 0 in HSE06, and in dielectric-dependent PBE0 0 at rest and 1 in the snapshot. So those four gaps may not all end on the same level. With no empty level passed over in each, and the same filled ones, the gaps would be 3.38, 4.38, 5.01 and 4.97 eV. Our DFT code is version 0.2.0, and VASP is version 6.6.1, in our patched build r10. PET-MAD gives forces in two ways, as the gradient of its energy and by a quicker direct prediction, which needn't agree with it. This cell was quenched with the gradient, and the glasses in the method's own check against measurements with the direct forces. The optical permittivity is from r²SCAN in VASP.", "check_against_measurements": {"summary": "Barriers for holes were compared with 18 photoemission values from three groups, mostly of simple oxides on GaN. A change of insulator within one group's values was 0.63 eV off, against 1.03 eV for predicting no change, but among the metal oxides alone it was hardly better than predicting no change. Barriers for electrons failed the same check (1.6 eV off, no better than no change), and oxynitrides, the interface's own dipole and the other properties are unchecked.", "properties": {"barrier for holes": {"bar": "missed, with an error in a change of 0.63 eV, where 0.5 was allowed and predicting no change gives 1.03", "least_change_taken_as_resolved": "0.65 eV"}}, "failed": {"barrier for electrons": "an error in a change of 1.63 eV, against a bar of 0.50 and 1.60 for predicting no change"}}, "known_limit": "Against 12 measured cases on GaN and SiC, ten of this method's conduction edges were within about 0.8 eV, as often high as low. MgO's was about 3 eV too low, and that of an oxide of Al and Ti 1.5 eV too high. So a change in the barrier for electrons between insulators was no better than predicting none.", "caveats": ["By our own rule, a cell is partly crystallised if its cations' strongest Bragg peak is over half a perfect crystal's. Glassy ones have 0.15 to 0.4 of it, and some lie between.", "The hybrid's gaps of these glasses can miss those of real films by about 2 eV either way. Silica's is 9.9 eV against a measured 8.9 (Afanas'ev and Stesmans, 2000), and MgO's barriers on GaN are 2.3 eV for holes and 0.1 for electrons, against a measured 1.2 and 2.8 (Supardan and colleagues, 2019)."], "quench_ps": 13.8, "partly_crystallised": false, "density_g_cm3": 3.513, "optical_permittivity_zz": 4.245, "gap_ev": {"r2scan": 3.382, "hse06": 4.382, "dielectric_dependent_pbe0": 5.012, "dielectric_dependent_pbe0_with_vibrations": 5.161}, "cations": {"Sc": {"anions_around": 5.889, "median_bond_angstrom": 2.146}, "Si": {"anions_around": 4.0, "median_bond_angstrom": 1.661}}, "largest_force_left_ev_angstrom": 0.03, "structure_from_learned_potential": {"lattice_angstrom": [[11.081, 0.0, 0.0], [0.0, 11.081, 0.0], [0.0, 0.0, 11.081]], "sites_fractional": [["Sc", 0.4614, 0.8909, 0.8034], ["O", 0.0449, 0.5532, 0.0855], ["O", 0.1886, 0.8925, 0.953], ["Sc", 0.2201, 0.7318, 0.868], ["Sc", 0.2065, 0.3555, 0.7451], ["Sc", 0.2474, 0.6292, 0.6312], ["O", 0.9755, 0.3235, 0.0781], ["Sc", 0.2005, 0.8228, 0.1372], ["Sc", 0.3407, 0.6316, 0.3719], ["O", 0.4894, 0.1093, 0.1503], ["Sc", 0.3715, 0.2745, 0.1497], ["O", 0.644, 0.5223, 0.5647], ["Si", 0.064, 0.3246, 0.1949], ["Sc", 0.7077, 0.7809, 0.9844], ["Sc", 0.4918, 0.8785, 0.4793], ["Sc", 0.4066, 0.134, 0.6387], ["O", 0.569, 0.6189, 0.0204], ["Si", 0.3816, 0.0203, 0.1032], ["Sc", 0.596, 0.3889, 0.4098], ["O", 0.279, 0.2863, 0.5585], ["O", 0.564, 0.0852, 0.6912], ["O", 0.1229, 0.0381, 0.5484], ["N", 0.4415, 0.3794, 0.0206], ["Sc", 0.2429, 0.907, 0.5847], ["O", 0.7039, 0.5027, 0.3108], ["O", 0.0228, 0.6951, 0.9027], ["Sc", 0.9812, 0.6763, 0.7168], ["O", 0.7508, 0.7712, 0.317], ["O", 0.9615, 0.85, 0.4799], ["N", 0.0489, 0.2471, 0.6856], ["O", 0.8326, 0.6426, 0.0507], ["O", 0.9085, 0.5744, 0.5691], ["N", 0.1401, 0.7725, 0.6859], ["Si", 0.6252, 0.4095, 0.6641], ["Sc", 0.25, 0.0746, 0.8881], ["Sc", 0.5631, 0.4633, 0.1398], ["O", 0.3675, 0.8945, 0.1714], ["O", 0.8892, 0.179, 0.8734], ["N", 0.7165, 0.6919, 0.8104], ["O", 0.074, 0.0462, 0.8219], ["Sc", 0.9996, 0.9085, 0.9335], ["O", 0.9923, 0.4153, 0.2815], ["O", 0.6414, 0.2002, 0.9329], ["N", 0.6093, 0.8577, 0.1232], ["Si", 0.3875, 0.3904, 0.563], ["Sc", 0.9343, 0.4016, 0.664], ["Si", 0.0226, 0.1862, 0.8212], ["O", 0.1358, 0.9507, 0.2627], ["Si", 0.8644, 0.0199, 0.1391], ["O", 0.9088, 0.8595, 0.7721], ["Sc", 0.8047, 0.2628, 0.0064], ["O", 0.1236, 0.2679, 0.8988], ["O", 0.6344, 0.9161, 0.8753], ["Sc", 0.7742, 0.6342, 0.4482], ["N", 0.3951, 0.7069, 0.7934], ["O", 0.5112, 0.7564, 0.3239], ["Sc", 0.5051, 0.2906, 0.8711], ["N", 0.6206, 0.9692, 0.3649], ["O", 0.8803, 0.4425, 0.8595], ["N", 0.5782, 0.4635, 0.7996], ["O", 0.422, 0.0058, 0.96], ["N", 0.8097, 0.0188, 0.6003], ["O", 0.3463, 0.2194, 0.8015], ["Sc", 0.8533, 0.5054, 0.1992], ["N", 0.5185, 0.3152, 0.5968], ["O", 0.2048, 0.3688, 0.1721], ["O", 0.3183, 0.9876, 0.7361], ["O", 0.9268, 0.6301, 0.3269], ["O", 0.3421, 0.757, 0.5116], ["Sc", 0.4647, 0.7323, 0.1346], ["Sc", 0.5881, 0.6642, 0.6879], ["Sc", 0.2456, 0.5459, 0.1174], ["Sc", 0.051, 0.4494, 0.926], ["N", 0.2532, 0.1071, 0.1023], ["O", 0.9965, 0.3566, 0.4963], ["Sc", 0.63, 0.0381, 0.0131], ["Sc", 0.7301, 0.5319, 0.9061], ["O", 0.0854, 0.1933, 0.2669], ["Sc", 0.696, 0.1636, 0.5983], ["O", 0.3451, 0.4721, 0.6786], ["Sc", 0.6291, 0.1398, 0.2798], ["O", 0.3126, 0.6997, 0.0341], ["O", 0.2378, 0.513, 0.928], ["O", 0.7257, 0.77, 0.556], ["Sc", 0.105, 0.2165, 0.5157], ["Si", 0.9775, 0.6777, 0.0436], ["O", 0.6845, 0.2297, 0.424], ["Sc", 0.9848, 0.8126, 0.3018], ["O", 0.4141, 0.5614, 0.2092], ["N", 0.7581, 0.1289, 0.138], ["Si", 0.124, 0.0736, 0.185], ["O", 0.7316, 0.4226, 0.0728], ["O", 0.4195, 0.4689, 0.444], ["O", 0.5216, 0.317, 0.2578], ["O", 0.3791, 0.0101, 0.5054], ["Sc", 0.9827, 0.9564, 0.6323], ["O", 0.8269, 0.9339, 0.0207], ["O", 0.7506, 0.3312, 0.6639], ["O", 0.2092, 0.68, 0.2509], ["Sc", 0.7301, 0.8832, 0.7152], ["Sc", 0.0314, 0.5193, 0.4333], ["Sc", 0.7908, 0.9189, 0.4455], ["N", 0.0887, 0.505, 0.732], ["O", 0.2001, 0.5624, 0.4705], ["O", 0.0058, 0.0572, 0.0913], ["Si", 0.6291, 0.8442, 0.2735], ["O", 0.5448, 0.844, 0.6527], ["N", 0.0146, 0.8026, 0.1126], ["O", 0.88, 0.9648, 0.2736], ["Sc", 0.4248, 0.5542, 0.8984]]}, "structure_after_r2scan": {"lattice_angstrom": [[11.033, -0.175, -0.029], [-0.175, 11.098, 0.174], [-0.029, 0.174, 11.137]], "sites_fractional": [["Sc", 0.4659, 0.889, 0.799], ["O", 0.0422, 0.5532, 0.0908], ["O", 0.1856, 0.8887, 0.9514], ["Sc", 0.2191, 0.7287, 0.8705], ["Sc", 0.205, 0.3565, 0.7478], ["Sc", 0.2456, 0.6304, 0.6339], ["O", 0.966, 0.3263, 0.0854], ["Sc", 0.1986, 0.8213, 0.1381], ["Sc", 0.3417, 0.6307, 0.3737], ["O", 0.492, 0.11, 0.1491], ["Sc", 0.3691, 0.2733, 0.1479], ["O", 0.6459, 0.5221, 0.5612], ["Si", 0.0629, 0.3219, 0.1952], ["Sc", 0.7064, 0.7789, 0.9874], ["Sc", 0.4935, 0.8792, 0.4788], ["Sc", 0.4083, 0.1349, 0.6388], ["O", 0.568, 0.6235, 0.0187], ["Si", 0.3838, 0.0185, 0.1056], ["Sc", 0.5923, 0.3853, 0.4082], ["O", 0.2757, 0.2871, 0.56], ["O", 0.5657, 0.0826, 0.6891], ["O", 0.1273, 0.0408, 0.554], ["N", 0.442, 0.3812, 0.0189], ["Sc", 0.2456, 0.9077, 0.5808], ["O", 0.7031, 0.4986, 0.3079], ["O", 0.0236, 0.6806, 0.902], ["Sc", 0.9807, 0.6739, 0.7154], ["O", 0.7557, 0.7737, 0.3166], ["O", 0.96, 0.8477, 0.4759], ["N", 0.0485, 0.2491, 0.6913], ["O", 0.8304, 0.6404, 0.049], ["O", 0.9093, 0.5734, 0.5676], ["N", 0.1369, 0.775, 0.6807], ["Si", 0.6252, 0.4092, 0.663], ["Sc", 0.2573, 0.0621, 0.886], ["Sc", 0.5635, 0.4661, 0.1407], ["O", 0.3675, 0.8934, 0.1787], ["O", 0.887, 0.1778, 0.8772], ["N", 0.7197, 0.6949, 0.8086], ["O", 0.079, 0.0572, 0.8361], ["Sc", 0.9974, 0.9165, 0.9371], ["O", 0.0007, 0.4117, 0.2849], ["O", 0.6375, 0.2015, 0.9299], ["N", 0.6103, 0.8571, 0.1236], ["Si", 0.3855, 0.3923, 0.5647], ["Sc", 0.9335, 0.4018, 0.6655], ["Si", 0.0224, 0.1924, 0.8301], ["O", 0.1327, 0.9461, 0.2606], ["Si", 0.8638, 0.0243, 0.1364], ["O", 0.9139, 0.8621, 0.7776], ["Sc", 0.8013, 0.2683, 0.001], ["O", 0.1148, 0.2877, 0.9024], ["O", 0.6365, 0.9133, 0.8749], ["Sc", 0.7746, 0.632, 0.4472], ["N", 0.3912, 0.7067, 0.7905], ["O", 0.5141, 0.7532, 0.3261], ["Sc", 0.502, 0.2937, 0.8724], ["N", 0.6242, 0.9676, 0.3604], ["O", 0.8769, 0.4432, 0.8583], ["N", 0.5808, 0.4661, 0.7958], ["O", 0.4252, 0.9994, 0.9642], ["N", 0.8155, 0.0184, 0.5974], ["O", 0.3431, 0.2162, 0.8032], ["Sc", 0.858, 0.4961, 0.1976], ["N", 0.5144, 0.3164, 0.6001], ["O", 0.2041, 0.3666, 0.1663], ["O", 0.3211, 0.9832, 0.7356], ["O", 0.9242, 0.6249, 0.3237], ["O", 0.3432, 0.7586, 0.5102], ["Sc", 0.4623, 0.7334, 0.1363], ["Sc", 0.5948, 0.6633, 0.6826], ["Sc", 0.244, 0.5479, 0.1212], ["Sc", 0.0514, 0.4628, 0.9227], ["N", 0.2557, 0.1027, 0.1011], ["O", 0.9925, 0.3572, 0.501], ["Sc", 0.631, 0.0361, 0.01], ["Sc", 0.7311, 0.5332, 0.9051], ["O", 0.086, 0.188, 0.2632], ["Sc", 0.7012, 0.162, 0.5981], ["O", 0.3451, 0.473, 0.6776], ["Sc", 0.63, 0.1405, 0.2767], ["O", 0.3105, 0.7066, 0.0365], ["O", 0.2381, 0.5246, 0.9308], ["O", 0.7255, 0.7664, 0.5555], ["Sc", 0.1008, 0.2188, 0.5238], ["Si", 0.9764, 0.6751, 0.0422], ["O", 0.6779, 0.2274, 0.4253], ["Sc", 0.972, 0.8113, 0.2963], ["O", 0.4126, 0.5612, 0.2084], ["N", 0.7576, 0.1302, 0.135], ["Si", 0.1246, 0.0711, 0.1833], ["O", 0.7283, 0.4226, 0.0718], ["O", 0.4202, 0.4695, 0.4436], ["O", 0.516, 0.3167, 0.2578], ["O", 0.386, 0.0126, 0.5057], ["Sc", 0.9873, 0.9477, 0.628], ["O", 0.8247, 0.9368, 0.0223], ["O", 0.7488, 0.3315, 0.6633], ["O", 0.2105, 0.6759, 0.2516], ["Sc", 0.7346, 0.882, 0.7177], ["Sc", 0.0319, 0.5193, 0.4324], ["Sc", 0.7929, 0.9203, 0.4452], ["N", 0.091, 0.5095, 0.731], ["O", 0.2014, 0.5609, 0.4748], ["O", 0.007, 0.0582, 0.0884], ["Si", 0.6316, 0.8433, 0.2732], ["O", 0.5495, 0.8434, 0.652], ["N", 0.0112, 0.8012, 0.1082], ["O", 0.8808, 0.9686, 0.271], ["Sc", 0.4263, 0.557, 0.898]]}, "run_times": ["r²SCAN and HSE06 on the channel's crystal in our DFT code (4 atoms): 11 s on 16 vCPUs (Intel Xeon).", "melt and quench of the insulator on the channel with PET-MAD, 10 runs (299 atoms): 839 to 1,743 s each on 16 vCPUs (AMD EPYC, Intel Xeon).", "r²SCAN relaxation of the stack in our DFT code, 10 runs (389 atoms): 345 to 870 s each on 16 vCPUs (AMD EPYC, Intel Xeon).", "melt, quench and vibrations of the glass with PET-MAD, on its energy's gradient, 6 runs (110 atoms): 2,715 to 3,529 s each on 4 vCPUs (AMD EPYC, Intel Xeon).", "r²SCAN relaxation of the glass in our DFT code, 6 runs (110 atoms): 103 to 749 s each on 16 vCPUs (AMD EPYC, Intel Xeon).", "levels of the glass in our DFT code, once with HSE06 and twice with dielectric-dependent PBE0, 6 runs (110 atoms): 242 to 1,121 s each on 16 vCPUs (AMD EPYC, Intel Xeon)."]}